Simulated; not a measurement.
{"formula": "WMoO4", "space_group": "Cmmm", "property": "relaxed structure and formation energy", "method": {"name": "r²SCAN+U (U = 3 eV on W and 2.7 eV on Mo)", "program": "dft", "known_error": "On oxides and halides with a U in our tests, it missed measured formation enthalpies by 0.03 eV per atom and volumes by 1% on average. Its competing phases and elements may have used any of our builds. Put on one zero, their energies agreed within 0.13 meV per atom in nine of ten, but about one magnetic run in fifty ended in another state."}, "notes": ["The values with spin–orbit coupling rest on a further run, with no atom moved and the spins started along c. All the others leave it out.", "The energies of the metals with a U, and of O₂, F₂ and Cl₂, each have a shift that is fitted to measured formation enthalpies.", "A label such as O1 counts that element's sites, in the structure's order.", "The formation energy is relative to W's fitted energy, Mo's fitted energy and O₂'s fitted energy.", "The formation energy isn't corrected for spin–orbit coupling.", "The gap in r²SCAN+U may be too narrow, but a U on Mo or W can also open a gap in a crystal that is really a metal.", "The magnetic orders were compared without spin–orbit coupling, which is strong on W, and can change which is lowest.", "r²SCAN+U can choose the wrong magnetic order, or give one to a crystal that really has none."], "caution": "Some of these results are doubtful; see the notes after them.", "structure": {"cell": {"a": 6.56, "b": 6.687, "c": 3.222}, "sites": [["W", "2a", 0, 0, 0], ["Mo", "2c", 0.5, 0, 0.5], ["O", "4g", 0.2915, 0, 0], ["O", "4j", 0, 0.1844, 0.5]], "relaxed_in": "r²SCAN+U (U = 3 eV on W and 2.7 eV on Mo)", "before_relaxation": {"source": "a calculated one from the Alexandria database", "space_group": "Cmmm", "cell": {"a": 6.697, "b": 6.84, "c": 3.263}, "sites": [["W", "2a", 0, 0, 0], ["Mo", "2c", 0.5, 0, 0.5], ["O", "4g", 0.2911, 0, 0], ["O", "4j", 0, 0.1848, 0.5]]}}, "values": {"formation_energy_eV_per_atom": -2.111, "energy_above_hull_meV_per_atom": 0, "band_gap_eV": 0.43, "gap_is_direct": false, "least_direct_gap_eV": 0.5, "density_g_per_cm3": 8.08, "volume_Å3_per_atom": 11.78, "magnetic_order": "ferromagnetic", "kind_of_order_is_decided_in_this_method": true, "net_moment_μB_per_formula_unit": 4.0, "band_gap_with_spin_orbit_eV": 0.42, "dimensions_of_bonding": 3, "is_polar": false, "nearest_neighbours_Å": {"W–O": 1.91, "Mo–O": 2.11}, "neighbours": {"W": "6 O (2 at 1.91 and 4 at 2.03 Å) [WO₆ octahedron, angles 75 to 105°]", "Mo": "6 O at 2.11 Å [MoO₆ octahedron, angles 81 to 99°]", "O1": "1 W at 1.91 Å and 2 Mo at 2.11 Å", "O2": "2 W at 2.03 Å and 1 Mo at 2.11 Å"}, "shortest_distances_of_other_pairs_Å": {"W–W": 3.22, "Mo–Mo": 3.22, "W–Mo": 3.65}, "lowest_mixture_of_other_formulas": [{"formula": "WMo2O6", "space_group": "P4_2/mnm", "share_of_atoms": 0.75, "formation_energy_eV_per_atom": -2.104, "structure_is_by_analogy": true}, {"formula": "WO2", "space_group": "P4_2/mnm", "share_of_atoms": 0.25, "formation_energy_eV_per_atom": -1.988, "structure_is_from": "the Materials Project"}], "energy_above_that_mixture_meV_per_atom": -36}, "notes_on_the_results": {"notes": ["DFT reaches this structure both by itself and after a learned potential has taken the relaxation's first steps. No distortion of lower symmetry was looked for, except any that an order of spins or orbitals brings, so the crystal may be unstable against one.", "The hull is built from a list of measured and predicted phases of these elements, in the same method. Most of those were relaxed by a learned potential and then loosely by DFT, which in a few left the potential's cell as it was. Where a further search of such a phase's structure and magnetic order ended lower and lowers the hull, that result counts.", "Through its 6 O, W shares edges with 2 W, and corners with 8 Mo. Through its 6 O, Mo shares edges with 2 Mo, and corners with 8 W.", "No other structure of this formula was found to lie lower.", "The gap depends on the magnetic order: on the k-points of the final runs in r²SCAN+U, an order with opposed spins at +17.7 meV per W or Mo atom has a gap about 1.1 eV wider than the given order's.", "Occupations of the d shells' natural orbitals, out of 1 for each spin, with U = 2.7 eV on Mo and 3 eV on W: W, majority 0.97, 0.42, 0.40, 0.35, 0.30 and minority 0.35, 0.33, 0.23 × 2, 0.13; Mo, majority 0.99, 0.96 × 2, 0.31, 0.28 and minority 0.25, 0.24, 0.10, 0.09, 0.08.", "The electrons with a U may settle in several states, and this is the lowest that a search found in this cell.", "The band gap is indirect, from the zone-boundary point k = (0, 1, 0) to Γ. Both edges of the gap belong to the majority spin. The least direct gap within one spin lies at the zone-boundary point k = (0, 1, 0). Here k is in the reciprocal axes of the conventional cell.", "A U works against bonds between atoms of Mo or W, and favours moments in their place. In our tests the U stretched the Mo–Mo pairs of four halides 0.6 to 0.7 Å beyond their measured lengths, which r²SCAN alone missed by 0.2 to 0.3. It stretched two other crystals' by 0.2, and left several as they were. In this crystal, atoms of Mo or W have moments, and their polyhedra share edges or faces. Not all such neighbours really bond. But if these do, their moments, their couplings and the gap may be false, and a form with shorter bonds may be more stable. An oxide may also seem much more stable than it is: of 36 with such moments, the U lowered the energy above the hull in 28, and by over 100 meV per atom in 11."]}, "run_times": {"relaxation_and_ground_state": ["The learned potential PET-MAD, first guess at the structure, which DFT may not use (6 atoms): 13 s on 4 vCPUs (AMD EPYC).", "r²SCAN+U single point, 30 runs: from 4 s (6 atoms, 64 k-points, spin-polarised, light settings) to 44 s (12 atoms, 256 k-points, spin-polarised) on 4 vCPUs, summing to 6.9 min.", "r²SCAN+U single point, 6 runs (spin-polarised): from 5 s (6 atoms, 512 k-points) to 13 s (24 atoms, 72 k-points, light settings) on 16 vCPUs (AMD EPYC), summing to 58 s.", "r²SCAN+U search for the lowest filling of the orbitals, 3 runs (6 atoms, spin-polarised, light settings): from 7 s (45 k-points) to 87 s (54 k-points) on 4 vCPUs, summing to 1.9 min.", "r²SCAN+U relaxation, with its SCF unconverged (6 atoms, 576 k-points, spin-polarised, 1 step): 11 s on one H100 GPU.", "r²SCAN+U relaxation (6 atoms, 576 k-points, spin-polarised, 13 steps): 6.0 min on 16 vCPUs (AMD EPYC).", "r²SCAN+U relaxation (6 atoms, 252 k-points, spin-polarised, 2 steps): 3 s on one H100 GPU.", "r²SCAN+U relaxation, 5 runs (spin-polarised): from 12 s (6 atoms, 128 k-points, 6 steps) to 34 s (24 atoms, 32 k-points, 6 steps) on 4 vCPUs, summing to 2.2 min.", "r²SCAN+U single point with band energies, 3 runs (6 atoms, spin-polarised): from 7 s (160 k-points, bands at 15 k-points) to 23 s (512 k-points, bands at 274 k-points) on 4 vCPUs, summing to 42 s.", "r²SCAN+U+SOC single point with band energies (6 atoms, 160 k-points, bands at 15 k-points): 31 s on 4 vCPUs (AMD EPYC 9R45).", "Together these used 2.7 vCPU-hours and 14 s of an H100."]}}